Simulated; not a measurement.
{"formula": "ScAmSe3", "space_group": "Cmcm", "property": "orbital make-up of the electronic states", "method": {"name": "r²SCAN, with Löwdin's projections of the states", "program": "our DFT code", "known_error": "In our tests on 61 crystals, our DFT code and VASP agreed within 0.05 eV on a centre and 1 point on a share nine times in ten, but another choice of orbitals often changes a share by 10 to 60% of itself, and typically moves a centre by 0.1 eV, or by 0.3 for an early metal's d and 0.7 for a metal's p."}, "notes": ["Our DFT code projects the states on free atoms' orbitals, made orthogonal by Löwdin's method, and our own script averages over energy, so counts and shares are approximate.", "A shell's centre is the mean energy of the middle 80% of its filled states, over all its element's atoms, and its marks are the means around their 10% and 90% points. Its count includes its share of the bonds, so a formally empty shell has one too.", "Energies are from the Fermi level, and states are counted down to −12 eV, or −17 for Sc 3d, Am 6d and Se 4p. A shell may have gaps between its marks, so its centre is a mean and needn't be a level. Weight in a distant band can pull a mark far out, and the centre too.", "In reality the 5f states of Am are much changed by spin–orbit coupling and by correlation, which are left out, so their figures are only a rough guide.", "Densities of states are of both spins, and are converged to about 5%, except beside narrow peaks and in dips. Those at the Fermi level are averaged over about 0.1 eV, so beside a steep edge they take in its tail.", "The rest of the states lies in shells that aren't named, such as most elements' outer s, or in no orbital, as between the atoms. Most metals' empty p shells aren't projected on, so their neighbours' counts and shares take in part of that weight.", "The d shells of Sc and Am are wide enough to take in part of the neighbours' states, so their weight in the filled states and at the Fermi level can be too high.", "These states are calculated without spin–orbit coupling, which would split Se 4p.", "The remaining notes are on the crystal's structure and ground state.", "Nearly all the compounds of Am from which the hull is built are copies of like elements' compounds, so a missing competing phase is likelier than usual.", "A partly filled 5f shell has several states in r²SCAN, and a calculation can end in one that is up to 0.1 eV per atom above the lowest, with another gap and another ranking of the magnetic orders. In our tests against measurement, r²SCAN bound trivalent americium too weakly, by about 0.8 eV for each Am atom, and tetravalent by 0.4. So it can make americium divalent where it really isn't.", "The ground state's moments on americium are the spins alone, without the orbital moments that spin–orbit coupling brings. In trivalent americium, the usual kind, the orbital moment cancels the spin, so americium may really have no moment.", "r²SCAN puts the filled 5f levels of americium too high and the empty ones too low, which can close a gap, and then makes its magnetic order unreliable.", "r²SCAN can give a metal moments that are too large, or that the real one lacks, and can choose the wrong order."], "caution": "The crystal's structure or ground state is in some doubt; see the notes after the results.", "structure": {"cell": {"a": 3.952, "b": 12.778, "c": 9.688}, "sites": [["Sc", "4a", 0, 0, 0], ["Am", "4c", 0, 0.2526, 0.25], ["Se", "4c", 0, 0.9196, 0.25], ["Se", "8f", 0, 0.3602, 0.5594]], "relaxed_in": "r²SCAN", "starting_structure": "a guess, made by putting other elements into another crystal's structure, with its cell estimated from like compounds, by learned potentials and a fit to DFT's volumes"}, "values": {"filled_shells": {"Sc 3d": {"electrons_per_atom": 1.6, "centre_eV": null, "lower_mark_eV": null, "upper_mark_eV": -1.0}, "Am 6d": {"electrons_per_atom": 1.9, "centre_eV": null, "lower_mark_eV": null, "upper_mark_eV": -1.1}, "Am 5f": {"electrons_per_atom": 6.5, "centre_eV": -0.71, "lower_mark_eV": -1.6, "upper_mark_eV": -0.3}, "Se 4p": {"electrons_per_atom": 4.6, "centre_eV": -2.37, "lower_mark_eV": -3.9, "upper_mark_eV": -0.9}}, "states_at_the_fermi_level_per_eV_per_atom": 0.56, "mean_states_per_eV_per_atom_in_ranges_from_the_fermi_level": {"−1.5 to 0 eV": 1.29, "−0.3 to 0 eV": 0.72, "0 to 0.3 eV": 0.63, "0 to 1.5 eV": 0.15}, "shares_at_the_fermi_level_percent": {"Am 5f": 65, "Se 4p": 27, "Am 6d": 4, "Sc 3d": 3, "the rest": 1}, "states_at_the_fermi_level_per_eV_per_atom_of_its_element": {"Sc 3d": 0.078, "Am 6d": 0.1, "Am 5f": 1.81, "Se 4p": 0.26}}, "ground_state": {"method": "r²SCAN", "program": "our DFT code", "energy_above_hull_meV_per_atom": 38, "magnetic_order": "ferromagnetic"}, "notes_on_the_results": {"notes": ["Part of Sc 3d lies far down, among the s bands, which pull its lower mark down to −8.1 eV, and can pull its centre too, which comes out at −2.55 eV, so neither is given as a value.", "Part of Am 6d lies far down, among the s bands, which pull its lower mark down to −12.4 eV, and can pull its centre too, which comes out at −4.48 eV, so neither is given as a value.", "Within 1.5 eV of the Fermi level the density of states, per eV and atom and averaged over about 0.1 eV, is highest (2.06) at −0.55 eV. It stays above half of that from −1.13 to −0.28 eV. Unaveraged, it is under 0.002, as in a gap or a very light band, from about +0.43 to +1.03 eV.", "The remaining notes are on the crystal's structure and ground state.", "Spin–orbit coupling takes the ground state's density of states at the Fermi level from 0.56 to 1.03 per eV per atom. So large a change may come from a sharp peak, and is then unreliable."]}, "run_times": {"this_property": ["Our DFT code, r²SCAN single point with density of states (10 atoms, 400 k-points, 2,023-point k-mesh for the density of states, spin-polarised): 2.2 min on 16 vCPUs (Intel Xeon)."]}}